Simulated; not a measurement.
{"formula": "NiRuIr3", "space_group": "P2_1/m", "property": "Bader charges", "method": {"name": "r²SCAN, with Bader's analysis of the density", "program": "our DFT code", "known_error": "In our tests on over 100 crystals, our DFT code's and VASP's mean charges of an element differed by 0.01 e in the median, and by about 0.3 e at most, in perchlorates, where our DFT code's match a calculation with all the electrons."}, "notes": ["Sites are numbered by element in the order of the structure's list, and are given only where an element's atoms differ by 0.05 e or more.", "A Bader charge is not an oxidation state: in a salt it's usually smaller, and in an alloy it also counts how the atoms share the space.", "Our own script averages the atoms' charges, and gives any maximum of the density on a bond between two like atoms of a non-metal or metalloid to those atoms.", "Electrons between the atoms, as in an electride, count as an atom's unless the density has a maximum there.", "The values leave out spin–orbit coupling."], "caution": "The crystal's structure or ground state is in some doubt; see the notes after the results.", "structure": {"cell": {"a": 4.665, "b": 4.296, "c": 7.104, "beta": 109.11}, "sites": [["Ni", "2e", 0.2376, 0.25, 0.3017], ["Ru", "2e", 0.4413, 0.25, 0.6982], ["Ir", "2e", 0.0283, 0.25, 0.8957], ["Ir", "2e", 0.6334, 0.25, 0.1023], ["Ir", "2e", 0.8293, 0.25, 0.5029]], "relaxed_in": "r²SCAN", "starting_structure": "a calculated one from the Alexandria database"}, "values": {"mean_charges_e": {"Ni": 0.27, "Ru": 0.3, "Ir": -0.19}, "charges_of_unlike_sites_e": {"Ir1": -0.16, "Ir2": -0.16, "Ir3": -0.25}, "mean_basin_volumes_Å3": {"Ni": 9.7, "Ru": 12.8, "Ir": 14.9}}, "ground_state": {"method": "r²SCAN", "program": "our DFT code", "energy_above_hull_meV_per_atom": 83, "magnetic_order": "ferromagnetic", "kind_of_order_is_decided_in_this_method": false}, "notes_on_the_results": {"notes": ["The remaining notes are on the crystal's structure and ground state.", "The magnetic order is undecided, since the lowest states are too close to rank with confidence. DFT often gives a metal weak moments that the real one lacks, so this one's may not be real."]}, "run_times": {"this_property": ["Our DFT code, r²SCAN single point with Bader charges (10 atoms, 640 k-points, spin-polarised): 93 s on 16 vCPUs (Intel Xeon)."]}}